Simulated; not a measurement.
{"formula": "Li9Al4Sn5", "space_group": "P-3m1", "property": "electric field gradients and quadrupole couplings", "method": {"name": "r²SCAN", "program": "dft", "known_error": "In our tests on 74 crystals, 83 quadrupole couplings of various elements lay typically 10% from the measured ones, and within 25% four times in five, though small ones can be far off."}, "notes": ["The gradients are for atoms at rest. Vzz is the tensor's principal value of largest size. A coupling is the size of eQVzz/h, for the isotope's tabulated quadrupole moment Q (Stone, IAEA, INDC(NDS)-0833, 2021). A site's number counts its element's sites in the structure's order.", "Spin–orbit coupling is left out, which can move the gradients at and beside Sn. In our tests it moved some heavy elements' by next to nothing, and Bi's in Bi₂Se₃ by over half."], "caution": "Some of these results are doubtful; see the notes after them.", "values": {"sites": {"Li1": {"Vzz_1e21_V_per_m2": 0.05, "asymmetry": 0.0, "isotope": "7Li", "quadrupole_coupling_size_MHz": 0.052, "highest_NQR_line_MHz": 0.026}, "Li2": {"Vzz_1e21_V_per_m2": 0.0}, "Li3": {"Vzz_1e21_V_per_m2": 0.06, "asymmetry": 0.0, "isotope": "7Li", "quadrupole_coupling_size_MHz": 0.054, "highest_NQR_line_MHz": 0.027}, "Li4": {"Vzz_1e21_V_per_m2": 0.02}, "Li5": {"Vzz_1e21_V_per_m2": 0.02}, "Al1": {"Vzz_1e21_V_per_m2": 0.29, "asymmetry": 0.0, "Vzz_axis": "along c (towards a neighbouring Sn)", "isotope": "27Al", "quadrupole_coupling_size_MHz": 1.04, "highest_NQR_line_MHz": 0.311}, "Al2": {"Vzz_1e21_V_per_m2": -0.1, "asymmetry": 0.0, "Vzz_axis": "along c (towards a neighbouring Sn)", "isotope": "27Al", "quadrupole_coupling_size_MHz": 0.37, "highest_NQR_line_MHz": 0.111}, "Sn1": {"Vzz_1e21_V_per_m2": 19.2, "asymmetry": 0.0}, "Sn2": {"Vzz_1e21_V_per_m2": 3.21, "asymmetry": 0.0}, "Sn3": {"Vzz_1e21_V_per_m2": 7.92, "asymmetry": 0.0}}}, "structure": {"cell": {"a": 4.646, "c": 18.578}, "sites": [["Li", "1a", 0, 0, 0], ["Li", "2c", 0, 0, 0.1627], ["Li", "2d", "1/3", "2/3", 0.2334], ["Li", "2d", "1/3", "2/3", 0.4112], ["Li", "2d", "1/3", "2/3", 0.5548], ["Al", "2c", 0, 0, 0.3421], ["Al", "2d", "1/3", "2/3", 0.0612], ["Sn", "1b", 0, 0, 0.5], ["Sn", "2d", "1/3", "2/3", 0.7142], ["Sn", "2d", "1/3", "2/3", 0.9067]], "relaxed_in": "r²SCAN", "starting_structure": "a calculated one from the Open Quantum Materials Database"}, "ground_state": {"method": "r²SCAN", "program": "dft", "energy_above_hull_meV_per_atom": 112, "magnetic_order": "none"}, "notes_on_the_results": {"notes": ["At Al1, a coarser mesh of k-points changes the gradient by 12%.", "At Al2, a coarser mesh of k-points changes the gradient by 33%.", "By Löwdin's projections, Al1's p orbital along the axis of Vzz holds 0.79 electrons, and the two across it 0.77 each on average; Al2's p orbital along the axis of Vzz holds 0.78 electrons, and the two across it 0.74 each on average. These counts move charge from anions to cations, so they compare only between sites with like neighbours, and to about 0.03 electron. In our tests an imbalance of under 0.2 electron followed the gradient poorly.", "At Li2, Vzz is under 0.005 in size, and is counted as zero.", "At Li1, Li3, Li4, Li5, Sn1, Sn2 and Sn3, a coarser mesh of k-points may change the gradient by up to a quarter, or by 0.04 × 10²¹ V/m² where it is small.", "At Li4 the asymmetry comes out as 0.00, and 7Li's coupling and highest NQR line as 0.022 and 0.011 MHz. Only Vzz is given as a value, and it shows only that the gradient is near zero, since in a metal so small a one may be mostly the k-mesh's noise.", "At Li5 the asymmetry comes out as 0.00, and 7Li's coupling and highest NQR line as 0.022 and 0.011 MHz. Only Vzz is given as a value, and it shows only that the gradient is near zero, since in a metal so small a one may be mostly the k-mesh's noise."]}, "run_times": {"this_property": ["r²SCAN single point with electric field gradients, 2 runs (18 atoms): 7 s (324 k-points) and 9 s (784 k-points) on 16 vCPUs (AMD EPYC).", "r²SCAN single point (18 atoms, 324 k-points): 11 s on 16 vCPUs (AMD EPYC).", "Together these used 7.2 vCPU-minutes."]}}